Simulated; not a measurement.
{"formula": "Cs3LiCr2Br9", "space_group": "P-3m1", "property": "effective masses", "method": {"name": "r²SCAN+U+rVV10 without spin–orbit coupling or phonons, as the bare bands' conductivity masses, averaged over each edge's carriers at 300 K", "program": "The DFT code and BoltzTraP2 26.3.1", "known_error": "We have no test on magnets, whose masses depend strongly on the functional and the U."}, "notes": ["A carrier's mass is the harmonic mean over directions.", "The distance to the next band is the least at one k-point, among the states within 0.1 eV of the edge.", "The masses are averaged over magnetic domains.", "A density-of-states mass is that of one band with both spins which would hold as many carriers.", "The moments are held in their order, which a real crystal may have lost at 300 K. Another order, even of nearly the same energy, can halve or double a heavy mass.", "These masses can depend strongly on the U, and with the same U two codes differed by a quarter in one of our tests. Real carriers in such a crystal may hop as small polarons, which are left out.", "The remaining notes are on the crystal's structure and ground state.", "In our tests on five chlorides and bromides, the gap in r²SCAN with a U was up to 1.5 eV too narrow.", "r²SCAN+U+rVV10 can choose the wrong magnetic order, or give one to a crystal that really has none."], "caution": "Some of these results are doubtful; see the notes after them.", "values": {"electron_mass_mₑ": 0.53, "electron_masses_by_direction_mₑ": {"in the ab plane": 0.48, "along c": 0.66}, "electron_density_of_states_mass_mₑ": 0.42, "effective_density_of_conduction_states_at_300_K_per_cm3": 6.8e+18, "conduction_bottom_at": "L", "distance_to_the_next_conduction_band_of_its_spin_eV": 0.23, "distance_to_the_conduction_bottom_of_the_other_spin_eV": 2.42, "hole_mass_mₑ": 2.1, "hole_masses_by_direction_mₑ": {"in the ab plane": 1.9, "along c": 3.1}, "hole_density_of_states_mass_mₑ": 2.6, "effective_density_of_valence_states_at_300_K_per_cm3": 1e+20, "valence_top_at": "Γ", "distance_to_the_next_valence_band_of_its_spin_eV": 0.99, "distance_to_the_valence_top_of_the_other_spin_eV": 1.07}, "structure": {"cell": {"a": 7.477, "c": 9.18}, "sites": [["Cs", "1a", 0, 0, 0], ["Cs", "2d", "1/3", "2/3", 0.3387], ["Li", "1b", 0, 0, 0.5], ["Cr", "2d", "1/3", "2/3", 0.8305], ["Br", "3e", 0.5, 0, 0], ["Br", "6i", 0.1708, 0.8292, 0.6755]], "relaxed_in": "r²SCAN+U+rVV10 (U = 1 eV on Cr)", "starting_structure": "a calculated one from the Alexandria database"}, "ground_state": {"method": "r²SCAN+U+rVV10", "program": "dft", "energy_above_hull_meV_per_atom": 42, "magnetic_order": "ferromagnetic", "kind_of_order_is_decided_in_this_method": false}, "notes_on_the_results": {"notes": ["The gap of these bands, 0.18 eV, is well under HSE06's, 0.38, but HSE06 can overstate the gaps of such compounds, so either may be the nearer.", "The real crystal may be a metal, without these band edges.", "The remaining notes are on the crystal's structure and ground state.", "The magnetic order is undecided, since an order that lay near or below parallel spins in rougher runs has no final run on this structure.", "A distortion to a lower symmetry strains the crystal by up to 0.3% and shifts atoms by up to 0.08 Å, which is averaged out in the structure that is given."]}, "run_times": {"this_property": ["r²SCAN+U+rVV10 single point with band energies, 5 runs (15 atoms, 100 k-points, spin-polarised): from 20 s (bands at 74 k-points) to 67 s (bands at 320 k-points) on 16 vCPUs (AMD EPYC), summing to 3.3 min.", "BoltzTraP2, band interpolation and Boltzmann transport (15 atoms, 3 bands, 596 irreducible k-points): 5 s on 4 vCPUs (AMD EPYC).", "Together these used 53 vCPU-minutes."]}}